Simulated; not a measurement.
{"formula": "MgHgCd2S4", "space_group": "I-42m", "property": "point defect", "of": {"defect": "Li on Cd's site"}, "method": {"name": "HSE06 supercell at one k-point, with the atoms held where r²SCAN+rVV10 left them after a search in PBEsol, and corrected for its size", "program": "VASP 6.6.1, with our DFT code for the band gap and the permittivities, and pydefect 0.10.1 for the correction", "known_error": "Only two deep acceptors' levels were checked, which were 0.06 and 0.13 eV deeper than measured."}, "notes": ["Charges from +1 to −1 were calculated, in a supercell of 48 atoms whose images lie 10.9 Å apart. There, at one mean-value k-point, away from Γ, VASP relaxed eight defect structures with PBEsol, and then, with r²SCAN+rVV10, the best at each charge that the defect held. A relaxation stops, often at its first step in the second functional, once it is predicted to gain under 4 meV more in the first or 8 meV in the second, and that gain is counted. One that runs out of steps may have up to 50 meV left. The size correction (after Kumagai and Oba) uses a static permittivity of 9.7 to 10.7 by axis.", "VASP then ran HSE06 on four of the defect's structures and on the perfect cell, with the atoms held. Those are the states that were stable in r²SCAN or might become so, and the hybrid hasn't tested any other charge. The valence-band top is the perfect cell's highest level, moved by r²SCAN's step from its k-point to the true top, and the gap of 2.2 eV is HSE06's by our DFT code. These values leave out spin–orbit coupling, which hardly changes the ground state's gap.", "This Li has no valence electron left to give once the defect's charge is −1, so at +1 the further holes are on the host's atoms, some of which may have formed a new bond. Only the nearest neighbours are listed, so longer bonds may be left out.", "The remaining notes are on the crystal's structure and ground state.", "The gap in r²SCAN+rVV10 is typically 20 to 30% too narrow, by our tests."], "structure": {"cell": {"a": 5.8, "c": 11.644}, "sites": [["Mg", "2a", 0, 0, 0], ["Hg", "2b", 0, 0, 0.5], ["Cd", "4d", 0, 0.5, 0.25], ["S", "8i", 0.2409, 0.2409, 0.1227]], "relaxed_in": "r²SCAN+rVV10", "starting_structure": "a calculated one from the Alexandria database"}, "values": {"host_band_gap_eV": 2.21, "stable_charges": [1, -1], "transition_levels": [{"charges": "+1/-1", "above_valence_band_eV": 0.52, "below_conduction_band_eV": 1.69}]}, "ground_state": {"method": "r²SCAN+rVV10", "program": "our DFT code", "energy_above_hull_meV_per_atom": 29, "magnetic_order": "none"}, "notes_on_the_results": {"notes": ["As the Fermi level rises through the gap, the defect's charge goes from +1 to −1. (+1/−1) lies 0.52 eV above the valence-band top and 1.69 eV below the conduction-band bottom. It takes more than one electron at once (negative U), and there the charge 0 lies 0.43 eV higher by a hydrogen-like estimate.", "Counting from the valence-band top, the study from r²SCAN+rVV10's energies, in the same gap, has (+1/−1) at 0.35 eV.", "At a charge of −1, it has 4 S at 2.43 Å, where Cd had 4 S at 2.53 Å. At a charge of +1, it has 4 S at 2.31 to 2.43 Å, where Cd had 4 S at 2.53 Å, and lies 0.5 Å off the site, and 2 S atoms have moved 1.0 Å off their sites."]}, "run_times": {"this_property": ["Our DFT code, r²SCAN single point, 2 runs (8 atoms): 6 s (75 k-points) and 14 s (200 k-points) on 4 vCPUs (Intel Xeon 6975P-C).", "Our DFT code, r²SCAN single point with band energies, 3 runs (8 atoms): from 8 s (75 k-points, bands at 3 k-points) to 12 s (75 k-points, bands at 49 k-points) on 4 vCPUs, summing to 30 s.", "Our DFT code, HSE06 single point (8 atoms, 75 k-points): 26 s on 16 vCPUs (AMD EPYC).", "Our DFT code, r²SCAN DFPT Γ-point phonons, permittivity and Born charges with their ground state (8 atoms, 75 k-points, further k-points of its own for the field's response): 33 s on 16 vCPUs (AMD EPYC).", "pydefect, finite-size charge corrections, 13 runs: 2 to 3 s each on 4 vCPUs, summing to 31 s.", "Its runs, timed or not, include those on the perfect crystal, and the semilocal search for the defect's structures."]}}